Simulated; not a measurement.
{"formula": "MgGaAlO4", "space_group": "Imma", "property": "orbital make-up of the electronic states", "method": {"name": "r²SCAN, with Löwdin's projections of the states", "program": "our DFT code", "known_error": "In our tests on 61 crystals, our DFT code and VASP agreed within 0.05 eV on a centre and 1 point on a share nine times in ten, but another choice of orbitals often changes a share by 10 to 60% of itself, and typically moves a centre by 0.1 eV, or by 0.3 for an early metal's d and 0.7 for a metal's p."}, "notes": ["Our DFT code projects the states on free atoms' orbitals, made orthogonal by Löwdin's method, and our own script averages over energy, so counts and shares are approximate.", "A shell's centre is the mean energy of the middle 80% of its filled states, over all its element's atoms, and its marks are the means around their 10% and 90% points. Its count includes its share of the bonds, so a formally empty shell has one too.", "What a shell has below the lowest energy that is counted, as in the 2s bands of N, O and F, is left out, so its count can be short.", "Energies are from the valence-band top, and states are counted down to −12 eV, or −17 for Ga 4s. A shell may have gaps between its marks, so its centre is a mean and needn't be a level. Weight in a distant band can pull a mark far out, and the centre too.", "The shares of the highest filled and the lowest empty state are means over any states that are degenerate with them. Those within 0.3 eV can differ, since a flatter band nearby can outweigh that state.", "The remaining notes are on the crystal's structure and ground state.", "The gap in r²SCAN is typically 20 to 30% too narrow, by our tests."], "caution": "Some of these results are doubtful; see the notes after them.", "values": {"filled_shells": {"Ga 4s": {"electrons_per_atom": 0.5, "centre_eV": -5.6, "lower_mark_eV": -6.6, "upper_mark_eV": -3.5}, "Ga 4p": {"electrons_per_atom": 0.8, "centre_eV": -3.47, "lower_mark_eV": -5.2, "upper_mark_eV": -1.8}, "Al 3p": {"electrons_per_atom": 0.7, "centre_eV": -3.5, "lower_mark_eV": -5.3, "upper_mark_eV": -1.9}, "O 2p": {"electrons_per_atom": 5.2, "centre_eV": -2.28, "lower_mark_eV": -5.0, "upper_mark_eV": -0.5}}, "shares_within_0.3_eV_of_the_valence_band_top_percent": {"O 2p": 98, "the rest": 2}, "shares_within_0.3_eV_of_the_conduction_band_bottom_percent": {"Ga 4s": 35, "O 2p": 9, "Ga 4p": 3, "Al 3p": 1, "the rest": 52}, "shares_of_the_highest_filled_state_percent": {"O 2p": 98, "the rest": 2}, "shares_of_the_lowest_empty_state_percent": {"Ga 4s": 37, "O 2p": 6, "Ga 4p": 2, "the rest": 56}}, "structure": {"cell": {"a": 5.724, "b": 5.784, "c": 8.156}, "sites": [["Mg", "4c", 0.25, 0.25, 0.25], ["Ga", "4e", 0, 0.25, 0.635], ["Al", "4a", 0, 0, 0], ["O", "8h", 0, 0.0073, 0.2308], ["O", "8i", 0.2289, 0.25, 0.9993]], "relaxed_in": "r²SCAN", "starting_structure": "a calculated one from the Alexandria database"}, "ground_state": {"method": "r²SCAN", "program": "our DFT code", "energy_above_hull_meV_per_atom": 18, "magnetic_order": "none"}, "notes_on_the_results": {"notes": ["The rest of the states lies in shells that aren't named, such as most elements' outer s, or in no orbital, as between the atoms. At the conduction-band bottom it is so large that the named shells are a poor description. Most metals' empty p shells aren't projected on, so their neighbours' counts and shares take in part of that weight.", "The remaining notes are on the crystal's structure and ground state.", "The crystal lies 18 meV per atom above another structure of this formula, one from OQMD in space group P4_122."]}, "run_times": {"this_property": ["Our DFT code, r²SCAN single point with density of states (14 atoms, 6×6×6 k-mesh, 14×14×14 k-mesh for the density of states): 24 s on 16 vCPUs (AMD EPYC)."]}}